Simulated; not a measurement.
{"formula": "Co3Ga", "space_group": "I4/mmm", "property": "orbital make-up of the electronic states", "method": {"name": "r²SCAN, with Löwdin's projections of the states", "program": "our DFT code", "known_error": "In our tests on 61 crystals, our DFT code and VASP agreed within 0.05 eV on a centre and 1 point on a share nine times in ten, but another choice of orbitals often changes a share by 10 to 60% of itself, and typically moves a centre by 0.1 eV, or by 0.3 for an early metal's d and 0.7 for a metal's p."}, "notes": ["Our DFT code projects the states on free atoms' orbitals, made orthogonal by Löwdin's method, and our own script averages over energy, so counts and shares are approximate.", "A shell's centre is the mean energy of the middle 80% of its filled states, over all its element's atoms, and its marks are the means around their 10% and 90% points. Its count includes its share of the bonds, so a formally empty shell has one too.", "Energies are from the Fermi level, and states are counted down to −12 eV, or −17 for Ga 4s and Ga 4p. A shell may have gaps between its marks, so its centre is a mean and needn't be a level. Weight in a distant band can pull a mark far out, and the centre too.", "Densities of states are of both spins, and are converged to about 5%, except beside narrow peaks and in dips. Those at the Fermi level are averaged over about 0.1 eV, so beside a steep edge they take in its tail.", "The rest of the states lies in shells that aren't named, such as most elements' outer s, or in no orbital, as between the atoms. Most metals' empty p shells aren't projected on, so their neighbours' counts and shares take in part of that weight.", "The remaining notes are on the crystal's structure and ground state.", "r²SCAN puts the magnetic metals Cr, Fe and Co too low in energy beside many of their compounds, so one that has been made can seem unstable, most of all where that element is among its competing phases.", "r²SCAN can give a metal moments that are too large, or that the real one lacks, and can choose the wrong order."], "values": {"filled_shells": {"Co 3d": {"electrons_per_atom": 7.8, "centre_eV": -2.73, "lower_mark_eV": -4.7, "upper_mark_eV": -0.9}, "Ga 4s": {"electrons_per_atom": 1.3, "centre_eV": -8.0, "lower_mark_eV": -10.1, "upper_mark_eV": -3.4}, "Ga 4p": {"electrons_per_atom": 2.8, "centre_eV": -4.36, "lower_mark_eV": -7.3, "upper_mark_eV": -1.4}}, "states_at_the_fermi_level_per_eV_per_atom": 0.57, "mean_states_per_eV_per_atom_in_ranges_from_the_fermi_level": {"−1.5 to 0 eV": 0.88, "−0.3 to 0 eV": 0.51, "0 to 0.3 eV": 0.68, "0 to 1.5 eV": 0.9}, "shares_at_the_fermi_level_percent": {"Co 3d": 80, "Ga 4p": 11, "Ga 4s": 2, "the rest": 7}, "states_at_the_fermi_level_per_eV_per_atom_of_its_element": {"Co 3d": 0.61, "Ga 4s": 0.047, "Ga 4p": 0.25}}, "structure": {"cell": {"a": 3.628, "c": 7.035}, "sites": [["Co", "2a", 0, 0, 0], ["Co", "4d", 0, 0.5, 0.25], ["Ga", "2b", 0, 0, 0.5]], "relaxed_in": "r²SCAN", "starting_structure": "a calculated one from the Alexandria database"}, "ground_state": {"method": "r²SCAN", "program": "our DFT code", "energy_above_hull_meV_per_atom": 49, "magnetic_order": "ferromagnetic"}, "notes_on_the_results": {"notes": ["Within 1.5 eV of the Fermi level the density of states, per eV and atom and averaged over about 0.1 eV, is highest (1.61) at the lower end of that range. Within 1.5 eV of the Fermi level it is lowest (0.49) at −0.20 eV.", "The remaining notes are on the crystal's structure and ground state.", "Another structure of this formula, one built by analogy with a form of Fe₃Ga, in space group Fm-3m, lies 38 meV per atom below the crystal."]}, "run_times": {"this_property": ["Our DFT code, r²SCAN single point with density of states (4 atoms, 11×11×11 k-mesh, 20×20×20 k-mesh for the density of states, spin-polarised): 24 s on 16 vCPUs (AMD EPYC)."]}}